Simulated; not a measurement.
{"formula": "NbS3", "space_group": "P-1", "property": "spin–orbit splittings at the band edges", "method": {"name": "r²SCAN with spin–orbit coupling", "program": "dft", "known_error": "In our tests on 11 semiconductors with no atom heavier than tellurium, r²SCAN's split-off energies were typically 5% under the measured ones (in Carrier and Wei, arXiv:cond-mat/0403409), while its gaps are usually too narrow, and its spin splittings have had only one test against measurement (Sakano et al., arXiv:1205.3005)."}, "notes": ["The bands, and so the gap, were made self-consistent with spin–orbit coupling, with no atom moved.", "The crystal has an inversion, which with time reversal keeps every level twofold, so no band's spins are split.", "Coordinates of k are in the reciprocal axes of the conventional cell."], "caution": "The crystal's structure or ground state is in some doubt; see the notes after the results.", "values": {"r²SCAN_gap_without_the_coupling_eV": 0.47, "r²SCAN_gap_with_the_coupling_eV": 0.47, "valence_top_at": "near k = (−0.09, 0.28, 0.5)", "conduction_bottom_at": "near k = (0.46, 0, 0.17)", "valence_spin_splitting_meV": 0, "valence_spin_splitting_coefficient_α_eV_Å": 0, "conduction_spin_splitting_meV": 0, "conduction_spin_splitting_coefficient_α_eV_Å": 0}, "measured": ["Measured: band gap 1.0 eV (photoconduction edge)."], "structure": {"cell": {"a": 4.995, "b": 6.754, "c": 9.184, "alpha": 90.07, "beta": 97.19, "gamma": 90.02}, "sites": [["Nb", "2i", 0.2137, 0.0973, 0.3447], ["Nb", "2i", 0.2167, 0.6492, 0.3537], ["S", "2i", 0.0244, 0.6229, 0.8126], ["S", "2i", 0.0352, 0.133, 0.837], ["S", "2i", 0.26, 0.3661, 0.544], ["S", "2i", 0.2651, 0.8856, 0.5633], ["S", "2i", 0.3662, 0.8678, 0.1564], ["S", "2i", 0.3779, 0.3764, 0.1857]], "relaxed_in": "r²SCAN+rVV10", "starting_structure": "a calculated one from the Materials Project"}, "ground_state": {"method": "r²SCAN+rVV10", "program": "dft", "energy_above_hull_meV_per_atom": 21, "magnetic_order": "none"}, "notes_on_the_results": {"notes": ["Without the coupling, neither edge is a threefold level that lies clear of the other bands, so no split-off energy is given.", "The remaining notes are on the crystal's structure and ground state.", "The crystal lies 21 meV per atom above another structure of this formula, one from the Materials Project in space group P2_1/m.", "In r²SCAN+rVV10, a gap as narrow as this crystal's is often half the real one, or less."]}, "run_times": {"this_property": ["r²SCAN single point (16 atoms, 36 k-points): 12 s on 4 vCPUs (Intel Xeon).", "r²SCAN single point (16 atoms, 128 k-points): 15 s on 16 vCPUs (Intel Xeon).", "r²SCAN single point with band energies, 4 runs (16 atoms, 84 k-points): from 7 s (bands at 30 k-points) to 19 s (bands at 230 k-points) on 16 vCPUs (AMD EPYC), summing to 48 s.", "r²SCAN+SOC single point with band energies (16 atoms, 60 k-points, with a search for the band edges): 7.8 min on 16 vCPUs (AMD EPYC).", "Together these used 2.4 vCPU-hours."]}}